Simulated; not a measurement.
{"formula": "BaSrAuSi3", "space_group": "Fmmm", "property": "electric field gradients and quadrupole couplings", "method": {"name": "r²SCAN", "program": "dft", "known_error": "These runs use's own PAW data, which differ from the ground state's."}, "notes": ["The gradients are for atoms at rest. Vzz is the tensor's principal value of largest size. A coupling is the size of eQVzz/h, for the isotope's tabulated quadrupole moment Q (Stone, IAEA, INDC(NDS)-0833, 2021). A site's number counts its element's sites in the structure's order.", "Spin–orbit coupling is left out, which can move the gradients at and beside Au. In our tests it moved some heavy elements' by next to nothing, and Bi's in Bi₂Se₃ by over half."], "caution": "Some of these results are doubtful; see the notes after them.", "values": {"sites": {"Ba": {"Vzz_1e21_V_per_m2": -6.12, "asymmetry": 0.66, "isotope": "137Ba", "quadrupole_coupling_size_MHz": 34.9, "highest_NQR_line_MHz": 18.7}, "Sr": {"Vzz_1e21_V_per_m2": -1.58, "asymmetry": 0.25, "isotope": "87Sr", "quadrupole_coupling_size_MHz": 11.6, "highest_NQR_line_MHz": 1.93}, "Au": {"Vzz_1e21_V_per_m2": 42.8, "asymmetry": 0.17, "Vzz_axis": "along b", "isotope": "197Au", "quadrupole_coupling_size_MHz": 566, "highest_NQR_line_MHz": 284}, "Si1": {"Vzz_1e21_V_per_m2": -1.61, "asymmetry": 0.8}, "Si2": {"Vzz_1e21_V_per_m2": 1.22, "asymmetry": 0.53}}}, "structure": {"cell": {"a": 8.434, "b": 9.691, "c": 14.666}, "sites": [["Ba", "8f", 0.25, 0.25, 0.25], ["Sr", "8h", 0, 0.2466, 0], ["Au", "8i", 0, 0, 0.3368], ["Si", "8i", 0, 0, 0.1618], ["Si", "16n", 0.2449, 0, 0.0803]], "relaxed_in": "r²SCAN", "starting_structure": "a calculated one from the Open Quantum Materials Database"}, "ground_state": {"method": "r²SCAN", "program": "dft", "energy_above_hull_meV_per_atom": 18, "magnetic_order": "none"}, "notes_on_the_results": {"notes": ["By Löwdin's projections in the DFT code, Au's d orbitals hold 9.59 electrons, and dxy + dx²−y² − (dxz + dyz)/2 − dz² is −0.06, with z along the axis of Vzz. These counts move charge from anions to cations, so they compare only between sites with like neighbours, and to about 0.03 electron. A positive imbalance makes Vzz more positive, but uneven p orbitals, which aren't counted, often outweigh it.", "The gradient at Au is less sure than the known error says. Those of linear gold(I) were 11 to 38% too small, and those of square-planar gold(III) up to 1.9 mm/s off, most of all where the measured one is near zero.", "At Ba, Sr, Si1 and Si2, a coarser mesh of k-points may change the gradient by up to a quarter, or by 0.04 × 10²¹ V/m² where it is small.", "Where the asymmetry is near 1, Vzz's sign and axis say little.", "The remaining notes are on the crystal's structure and ground state.", "Another structure of this formula, one from OQMD in space group Fmmm too but with its atoms arranged differently, lies 12 meV per atom below the crystal."]}, "run_times": {"this_property": ["r²SCAN single point with electric field gradients (12 atoms, 720 k-points): 77 s on 4 vCPUs (Intel Xeon).", "r²SCAN single point with electric field gradients on a coarser k-mesh as a check (12 atoms, 288 k-points): 1.7 min on 4 vCPUs (Intel Xeon).", "r²SCAN single point (12 atoms, 288 k-points): 12 s on 16 vCPUs (AMD EPYC).", "Together these used 15 vCPU-minutes."]}}